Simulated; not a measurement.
{"material": "monolayer MoS₂ on Pt(111)", "family": "contacts to monolayer semiconductors", "design": {"channel": "MoS2", "contact": "Pt", "face": null}, "system": "monolayer MoS₂ on Pt(111)", "channel": "MoS₂", "contact": "Pt", "contact_structure": "fcc", "contact_face": "(111)", "method": "One unstrained sheet on a slab of the contact, relaxed in r²SCAN+rVV10 by our DFT code, with 0.1 eV of Gaussian smearing, from a structure that the learned potential PET-MAD had chosen and relaxed. The free sheet's HSE06 band edges, with spin–orbit shifts from r²SCAN in VASP, are placed by the electrostatic potential at the sheet's innermost atoms. The values are the cells' weighted mean.", "check_against_measurements": {"summary": "Against published spectra of 18 monolayers on clean conductors (such as those of Bruix et al.), hole barriers were 0.20 eV off (root mean square, and 0.64 at worst), and the change from one channel to another 0.13 eV off, while three monolayer transistors' electron barriers (Xing et al. and Liu et al.) were 0.16 to 0.63 eV under the calculated ones. The change from one contact to another is much less sure: in those spectra it was 0.23 eV off, no better than predicting no change (0.20), and in devices, mostly of thicker flakes that were calculated as one sheet, it was 0.34 eV off against 0.42, a gain that rests on one laboratory's series, with only 5 of 14 large calculated changes measured at half their size or more. One more measured contact gave no result, as its relaxation didn't settle. A later comparison, with one spectrum each of MoSSe, WSSe, PtTe₂, phosphorene, arsenene and PbI₂ (such as that of Sakano et al.), was worse: their hole barriers were 0.38 eV off (0.73 for phosphorene), and a change of channel 0.41 eV, against 0.73 for predicting none. Beyond those, only the dichalcogenides of Mo and W, PtSe₂, InSe and GaSe were compared. The other properties, the metallic compounds and most of the other contacts weren't.", "properties": {"electron barrier": {"bar": "missed, with an error of 0.23 eV in a change of contact in spectra, against 0.20 for predicting no change, though it met the bar in devices and, over all the spectra, for a change of channel", "least_change_taken_as_resolved": "0.45 eV"}, "hole barrier": {"bar": "missed, with an error of 0.23 eV in a change of contact in spectra, against 0.20 for predicting no change, though it met the bar in devices and, over all the spectra, for a change of channel", "least_change_taken_as_resolved": "0.45 eV"}}, "failed": {"a barrier's change between two contacts, against spectra": "an error in a change of 0.23 eV, against a bar of 0.40 and 0.20 for predicting no change, though it beat that against devices"}}, "limits": "This is an ideal, clean and static contact to an undoped sheet, unlike a metal that is evaporated straight onto one. The free sheet's edges are moved rigidly, which leaves out the contact's screening of the gap and the mixing of their states. Barriers read from transistors can be far lower. Only Fe, Co and Ni have spin, and no charge density wave is looked for. The sheet can shift one thin slab's work function by up to about 0.3 eV.", "caution": "Some of these results are doubtful; see the notes after them.", "definitions": "The electron barrier is the sheet's conduction edge less the Fermi level, and the hole barrier the Fermi level less its valence edge. The spacing is between the two facing planes of atoms. The work of separation parts the two without letting either relax.", "free_sheet": {"lattice_A": [3.172, 3.172], "ionisation_energy_eV": 6.305, "electron_affinity_eV": 4.228}, "values": {"electron_barrier_eV": 0.896, "hole_barrier_eV": 1.181, "work_function_of_slab_underside_eV": 5.855, "vacuum_level_change_on_adding_sheet_eV": -0.76, "rigid_work_of_separation_J_per_m2": 1.099, "spacing_between_outer_planes_A": 2.388}, "cells": [{"contact_thickness": "4 planes", "contact_strains": [-0.0101, -0.0101], "area_A2": 26.15, "weight": 0.5, "values": {"electron_barrier_eV": 0.878, "hole_barrier_eV": 1.2, "work_function_of_slab_underside_eV": 5.853, "vacuum_level_change_on_adding_sheet_eV": -0.78, "rigid_work_of_separation_J_per_m2": 1.062, "spacing_between_outer_planes_A": 2.404}, "largest_force_eV_per_A": 0.012, "structure_from_learned_potential": {"cell_A": [[0.0, 5.495, 0.0], [-4.758, -2.747, 0.0], [0.0, 0.0, 26.516]], "symbols": ["Mo", "S", "S", "Mo", "S", "S", "Mo", "S", "S", "Pt", "Pt", "Pt", "Pt", "Pt", "Pt", "Pt", "Pt", "Pt", "Pt", "Pt", "Pt", "Pt", "Pt", "Pt", "Pt"], "positions_A": [[-4.767, 2.752, 17.934], [-4.768, 4.569, 19.516], [-4.766, 4.641, 16.388], [-1.596, 2.752, 17.955], [-1.582, 4.591, 19.516], [-1.643, 4.555, 16.386], [-3.181, 5.499, 17.956], [-3.194, 7.338, 19.516], [-3.132, 7.302, 16.386], [-0.005, 2.703, 14.042], [-2.421, 1.393, 14.039], [-0.003, -0.001, 13.879], [-2.347, -1.352, 14.038], [-3.965, 1.374, 11.657], [-1.586, 2.747, 11.657], [-3.965, -1.374, 11.657], [-1.586, 0.0, 11.657], [-3.172, 2.747, 9.346], [-0.793, 4.121, 9.346], [-3.172, 0.0, 9.346], [-0.793, 1.374, 9.346], [-2.379, -1.374, 7.0], [0.0, 0.0, 7.0], [-2.379, 1.374, 7.0], [0.0, 2.747, 7.0]]}, "structure_after_dft": {"cell_A": [[0.0, 5.495, 0.0], [-4.758, -2.747, 0.0], [0.0, 0.0, 26.516]], "symbols": ["Mo", "S", "S", "Mo", "S", "S", "Mo", "S", "S", "Pt", "Pt", "Pt", "Pt", "Pt", "Pt", "Pt", "Pt", "Pt", "Pt", "Pt", "Pt", "Pt", "Pt", "Pt", "Pt"], "positions_A": [[-4.765, 2.751, 17.922], [-4.766, 4.566, 19.501], [-4.763, 4.649, 16.374], [-1.593, 2.751, 17.957], [-1.578, 4.59, 19.501], [-1.651, 4.551, 16.374], [-3.179, 5.498, 17.96], [-3.192, 7.339, 19.501], [-3.123, 7.295, 16.374], [-0.005, 2.698, 14.008], [-2.422, 1.4, 14.006], [-0.001, -0.0, 13.86], [-2.338, -1.351, 14.008], [-3.965, 1.374, 11.638], [-1.586, 2.747, 11.638], [-3.965, -1.374, 11.638], [-1.586, 0.0, 11.638], [-3.172, 2.747, 9.354], [-0.793, 4.121, 9.354], [-3.172, 0.0, 9.354], [-0.793, 1.374, 9.354], [-2.379, -1.374, 7.042], [0.0, 0.0, 7.042], [-2.379, 1.374, 7.042], [0.0, 2.747, 7.042]]}}, {"contact_thickness": "5 planes", "contact_strains": [-0.0101, -0.0101], "area_A2": 26.15, "weight": 0.5, "values": {"electron_barrier_eV": 0.915, "hole_barrier_eV": 1.163, "work_function_of_slab_underside_eV": 5.857, "vacuum_level_change_on_adding_sheet_eV": -0.74, "rigid_work_of_separation_J_per_m2": 1.136, "spacing_between_outer_planes_A": 2.372}, "largest_force_eV_per_A": 0.012, "structure_from_learned_potential": {"cell_A": [[0.0, 5.495, 0.0], [-4.758, -2.747, 0.0], [0.0, 0.0, 28.844]], "symbols": ["Mo", "S", "S", "Mo", "S", "S", "Mo", "S", "S", "Pt", "Pt", "Pt", "Pt", "Pt", "Pt", "Pt", "Pt", "Pt", "Pt", "Pt", "Pt", "Pt", "Pt", "Pt", "Pt", "Pt", "Pt", "Pt", "Pt"], "positions_A": [[-4.76, 2.761, 20.262], [-4.76, 4.579, 21.844], [-4.76, 4.65, 18.717], [-1.589, 2.761, 20.284], [-1.575, 4.6, 21.844], [-1.636, 4.564, 18.715], [-3.174, 5.508, 20.285], [-3.187, 7.348, 21.844], [-3.125, 7.311, 18.715], [-0.004, 2.707, 16.37], [-2.42, 1.399, 16.369], [-0.004, 0.003, 16.207], [-2.347, -1.348, 16.367], [-3.965, 1.374, 13.98], [-1.586, 2.747, 13.98], [-3.965, -1.374, 13.98], [-1.586, 0.0, 13.98], [-3.172, 2.747, 11.663], [-0.793, 4.121, 11.663], [-3.172, 0.0, 11.663], [-0.793, 1.374, 11.663], [-2.379, -1.374, 9.35], [0.0, 0.0, 9.35], [-2.379, 1.374, 9.35], [0.0, 2.747, 9.35], [-1.586, 0.0, 7.0], [-3.965, -1.374, 7.0], [-1.586, 2.747, 7.0], [-3.965, 1.374, 7.0]]}, "structure_after_dft": {"cell_A": [[0.0, 5.495, 0.0], [-4.758, -2.747, 0.0], [0.0, 0.0, 28.844]], "symbols": ["Mo", "S", "S", "Mo", "S", "S", "Mo", "S", "S", "Pt", "Pt", "Pt", "Pt", "Pt", "Pt", "Pt", "Pt", "Pt", "Pt", "Pt", "Pt", "Pt", "Pt", "Pt", "Pt", "Pt", "Pt", "Pt", "Pt"], "positions_A": [[-4.759, 2.759, 20.224], [-4.76, 4.576, 21.799], [-4.757, 4.655, 18.67], [-1.587, 2.759, 20.252], [-1.574, 4.597, 21.799], [-1.643, 4.56, 18.67], [-3.173, 5.506, 20.257], [-3.185, 7.346, 21.799], [-3.118, 7.304, 18.67], [-0.005, 2.701, 16.333], [-2.421, 1.404, 16.331], [-0.001, 0.002, 16.197], [-2.337, -1.35, 16.331], [-3.965, 1.374, 13.958], [-1.586, 2.747, 13.958], [-3.965, -1.374, 13.958], [-1.586, 0.0, 13.958], [-3.172, 2.747, 11.674], [-0.793, 4.121, 11.674], [-3.172, 0.0, 11.674], [-0.793, 1.374, 11.674], [-2.379, -1.374, 9.389], [0.0, 0.0, 9.389], [-2.379, 1.374, 9.389], [0.0, 2.747, 9.389], [-1.586, 0.0, 7.071], [-3.965, -1.374, 7.071], [-1.586, 2.747, 7.071], [-3.965, 1.374, 7.071]]}}], "notes_on_the_results": {"notes": ["the sheet is chemically bound, by over 1 J/m², so mixed states may lie in its gap, and the barriers only say where the free sheet's edges would lie"]}, "run_times": ["starting structure from the learned potential PET-MAD, 2 runs (25 to 29 atoms): 20 to 23 s each on 16 vCPUs (AMD EPYC, Intel Xeon).", "r²SCAN+rVV10 relaxation in our DFT code, 2 runs (25 to 29 atoms): 73 to 86 s each on 16 vCPUs (AMD EPYC).", "r²SCAN+rVV10 single point in our DFT code, 2 runs (25 to 29 atoms): 61 to 194 s each on 16 vCPUs (AMD EPYC, Intel Xeon).", "r²SCAN+rVV10 single points on the whole and its two parts in our DFT code, 2 runs (25 to 29 atoms): 46 to 81 s each on 16 vCPUs (AMD EPYC)."]}